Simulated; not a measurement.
{"formula": "Y4SnTe3", "space_group": "I4/mmm", "property": "band gap", "method": {"name": "HSE06, without phonons or spin–orbit coupling, but for the values that name the coupling", "program": "our DFT code", "known_error": "In our tests HSE06 closed several narrow gaps, of up to 0.3 eV, and an optical one of 0.75 eV. A zero can also be false where the real crystal has a lower symmetry."}, "notes": ["The calculation keeps the crystal's symmetry, so it could miss a gap that needs orbitals or charges to order, or atoms to pair."], "values": {"band_gap_eV": 0.0, "band_gap_with_spin_orbit_eV": 0.0}, "structure": {"cell": {"a": 6.15, "c": 12.377}, "sites": [["Y", "4c", 0, 0.5, 0], ["Y", "4e", 0, 0, 0.2422], ["Sn", "2a", 0, 0, 0], ["Te", "2b", 0, 0, 0.5], ["Te", "4d", 0, 0.5, 0.25]], "relaxed_in": "r²SCAN+rVV10", "starting_structure": "a calculated one from the Alexandria database"}, "ground_state": {"method": "r²SCAN+rVV10", "program": "our DFT code", "energy_above_hull_meV_per_atom": 0, "band_gap_eV": 0.0, "band_gap_with_spin_orbit_eV": 0.0, "magnetic_order": "none"}, "repeats": [{"of": "relaxation and ground state", "report": ["VASP relaxed Y₄SnTe₃ again in r²SCAN+rVV10, from our DFT code's structure but with its own starting spins, with VASP's own PAW files and energies of the elements. Our DFT code's values are in brackets.", "It has space group I4/mmm, with a = 6.160 Å (6.150 Å), c = 12.369 Å (12.377 Å), and no atom shifted by more than 0.006 Å within the cell.", "Formation energy: −1.456 eV per atom (−1.465).", "Volume: 29.34 Å³ per atom (29.26).", "Gap in r²SCAN+rVV10: 0.00 eV (0.00).", "VASP gave no result for the gap in HSE06, so that hasn't been repeated."], "run_times": {"this_calculation": ["The learned potential PET-OMat, finite-difference Hessian to precondition DFT's relaxation (8 atoms): 8 s on 4 vCPUs (Intel Xeon)."]}}, {"of": "HSE06 with spin–orbit coupling", "report": ["HSE06 with spin–orbit coupling couldn't be repeated in VASP, which repeats only a gap that is there both with the coupling and without it."]}], "notes_on_the_results": {"notes": ["When HSE06 is made self-consistent with spin–orbit coupling, there is still no gap."]}, "run_times": {"this_property": ["Our DFT code, HSE06 single point with band energies (8 atoms, 75 k-points, bands at 7 k-points): 2.1 min on 16 vCPUs (AMD EPYC).", "Our DFT code, r²SCAN+SOC single point with band energies (8 atoms, 147 k-points, with a search for the band edges over many further k-points): 24 s on 16 vCPUs (AMD EPYC).", "Our DFT code, HSE06+SOC single point with band energies (8 atoms, 75 k-points, bands at 4 k-points): 4.7 min on 32 vCPUs (AMD EPYC).", "Our DFT code, r²SCAN single point, 2 runs (8 atoms): 5 s (36 k-points) and 16 s (392 k-points) on 4 vCPUs (AMD EPYC).", "Our DFT code, r²SCAN single point with band energies (8 atoms, 200 k-points, bands at 99 k-points): 21 s on 4 vCPUs (AMD EPYC).", "Together these used 3.2 vCPU-hours."]}}